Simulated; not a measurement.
{"material": "amorphous SiO₂/largely crystalline HfO₂ with an oxide layer of 75% Al and 25% Ca", "family": "dipole layers between amorphous silica and largely crystalline hafnia", "design": {"dopant": "Ca", "codopant": "Al", "share": 75}, "added_cations_1e14_per_cm2": {"Al": 5.44, "Ca": 1.81}, "method": "Learned potentials made this structure. NEP89 quenched the two films, and PET-MAD relaxed them, and then, with every mass set to 25 u, melted the middle of the stack at 5000 K, held it at 3200 K for 4.5 ps, cooled it to 1400 K in 9 ps and then to 100 K, and relaxed it. r²SCAN at 500 eV (PAW, Γ point, dipole correction) then relaxed it for up to 12 steps, towards 0.12 eV/Å. Atoms tagged 0 stayed where the potentials put them, and those tagged 2 moved as one body. The undoped stacks' and crystalline oxides' values were calculated beforehand in the DFT code, with the same PAW files. A threshold shift is the vacuum step of a blank, which is the same stack with a layer of HfO₂, less this stack's.", "check_against_measurements": "This method missed its check: for six elements, differences between mean shifts were 0.32 V off, where 0.25 was allowed and predicting no change gives 0.44. That supports a large change's direction, and not its size. The other quantities are unchecked. Measured with Al alone, in other stacks: +40 mV for each 10¹⁴/cm² (Suarez-Segovia et al., IEEE Electron Device Letters), and +0.12 V for 0.56 nm of its oxide (Zheng et al., IEEE Transactions on Electron Devices, 2022). No measured shift was compared for Ca.", "limits": "There is no silicon channel, gate metal or fixed charge, and the layer was put at the interface by hand. The potentials have no explicit long-range electrostatics. PET-MAD's energies favour large dipoles more than r²SCAN's do, so it probably exaggerates differences between layers. The slab's free faces can set its gap. The melt's height is fixed by an assumed volume for each oxide, which the added thickness mostly repeats.", "note": "This is one small glass. Its step scatters from glass to glass by 0.6 to 1.2 V, depending on the layer, so only the mean of many is a prediction. A state's shares are as the DFT code divides it among the atoms, and another division would give other shares.", "zero_of_the_shifts": "The blank only adds HfO₂ to HfO₂, which should shift nothing, yet its vacuum step lies 0.26 ± 0.05 V from that of the stack with no layer, for an unknown cause. So the zero of these shifts is unsure by about that much, and those from the blank were mostly more negative than the measured ones. This layer's mean shift is negative from the blank and positive from the stack with no layer, so the calculation doesn't show which way it moves a threshold.", "threshold_shift_of_all_cells_V": {"mean": -0.211, "standard_error": 0.076, "cells": 126, "mean_from_the_stack_with_no_layer": 0.06}, "r2SCAN": {"vacuum_step_hafnia_less_silica_eV": -1.25, "slab_gap_eV": 4.252, "highest_filled_state_shares": {"O": 0.95, "Si": 0.03, "Hf": 0.0, "Al": 0.0, "Ca": 0.01}, "lowest_empty_state_shares": {"O": 0.39, "Si": 0.0, "Hf": 0.61, "Al": 0.0, "Ca": 0.0}, "threshold_shift_V": 0.334, "largest_force_left_eV_per_angstrom": 0.095, "dopants": {"Al": {"effective_coordination_number": 4.11, "oxygen_bond_angstrom": 1.779, "share_of_its_oxygens_on_Si": 0.52, "share_of_its_oxygens_on_Hf": 0.48}, "Ca": {"effective_coordination_number": 4.87, "oxygen_bond_angstrom": 2.345, "share_of_its_oxygens_on_Si": 0.64, "share_of_its_oxygens_on_Hf": 0.36}}, "Si_O_Si_bridges": 41, "oxygens_on_one_Si": 14, "O_O_bonds": 0}, "structure_from_the_learned_potentials": {"cell_angstrom": [10.5, 10.5, 29.0], "elements": "O O O O O O O O O O Si O O Si O Si O Si Si Si O O Si O Si Si O O O O O O O O O Si Si Si Si O O O O Si Si Si Si O O O O O O Si O Si Si Si O Si Si O O O Si O O O O O O O O O Hf O O Hf O O O O Hf Hf O Hf Hf O O O O O O O Hf Hf Hf O O O Hf O O O O Hf O O O O O Hf Hf O O O O Hf O O O Hf Hf O O Hf Hf O O O Hf O Hf O O Hf Hf O Hf O Hf O O O O Al O O O O O O O O O Al Al Ca Al Ca Al Al O", "tags": "1111110101100110011011001100011111101000000011001010110101000101010000002122121222221111211211111221122111122212122222112121221122222111112122111111111111111111111", "positions_angstrom": [[3.363, 7.794, 12.785], [5.782, 6.861, 13.432], [10.2, 2.511, 11.199], [1.18, 0.513, 10.31], [9.527, 4.928, 11.516], [0.714, 6.355, 14.484], [4.453, 9.65, 7.025], [7.859, 2.852, 12.49], [8.537, 1.467, 6.576], [8.521, 7.227, 10.673], [4.33, 6.503, 12.754], [7.376, 3.233, 5.264], [0.946, 4.693, 7.265], [2.3, 1.484, 13.282], [6.02, 0.289, 10.958], [6.876, 3.673, 9.187], [5.668, 2.308, 6.788], [4.19, 2.059, 15.536], [1.138, 2.128, 10.581], [7.638, 4.477, 6.304], [7.423, 4.807, 10.167], [6.975, 2.127, 9.636], [7.037, 1.801, 6.049], [3.736, 7.984, 9.084], [0.401, 3.052, 15.01], [10.345, 10.257, 9.783], [4.227, 7.091, 6.677], [0.634, 2.072, 6.857], [2.06, 8.692, 7.159], [9.349, 9.82, 10.953], [2.168, 2.279, 11.873], [4.484, 6.138, 11.109], [10.055, 3.533, 13.713], [9.994, 7.96, 12.704], [8.612, 7.347, 14.821], [10.15, 5.696, 7.289], [8.874, 8.449, 11.675], [1.544, 3.213, 7.595], [5.978, 0.838, 9.436], [6.539, 0.26, 5.672], [0.088, 8.867, 8.991], [5.784, 6.479, 8.654], [7.687, 3.846, 7.803], [4.573, 2.698, 7.914], [6.067, 9.36, 11.801], [4.901, 7.138, 9.89], [0.469, 8.68, 7.409], [9.09, 5.178, 6.164], [5.73, 8.291, 10.674], [5.279, 3.87, 8.829], [8.21, 5.341, 18.16], [10.352, 9.984, 6.633], [2.302, 10.378, 13.259], [9.322, 3.441, 12.255], [9.738, 0.863, 8.764], [10.172, 7.528, 14.262], [5.798, 6.813, 7.047], [8.804, 5.678, 10.27], [4.536, 1.378, 8.87], [9.944, 0.983, 7.163], [3.575, 8.362, 7.495], [7.523, 9.006, 12.426], [6.461, 5.6, 6.218], [3.577, 5.381, 13.645], [6.073, 9.755, 6.888], [3.736, 1.98, 13.923], [9.519, 5.755, 8.782], [6.605, 8.215, 6.736], [3.15, 3.108, 7.254], [6.627, 10.364, 8.304], [1.504, 2.949, 9.182], [10.481, 7.232, 6.892], [4.681, 1.374, 21.919], [1.107, 7.665, 17.992], [1.179, 8.095, 23.309], [1.176, 9.349, 21.726], [6.412, 0.035, 20.096], [6.427, 5.51, 22.208], [4.984, 10.196, 17.894], [1.181, 6.624, 21.921], [6.427, 4.136, 23.679], [8.175, 9.351, 21.726], [9.928, 5.512, 22.209], [4.68, 2.843, 23.31], [2.998, 1.423, 16.44], [1.026, 3.855, 19.621], [9.689, 1.583, 17.979], [9.89, 5.275, 20.124], [8.178, 6.626, 21.918], [8.325, 7.84, 17.915], [1.516, 2.189, 18.685], [1.182, 4.098, 21.729], [4.597, 7.527, 18.127], [6.5, 8.044, 19.708], [2.768, 6.481, 18.266], [1.234, 9.181, 19.506], [1.528, 10.259, 15.799], [2.93, 1.696, 23.736], [2.928, 4.137, 23.687], [7.851, 2.555, 17.988], [8.091, 3.916, 19.581], [9.924, 1.697, 23.736], [2.93, 6.947, 23.736], [6.389, 5.316, 20.03], [3.156, 6.0, 16.26], [6.498, 6.574, 18.253], [1.719, 3.915, 15.182], [6.428, 9.387, 23.684], [8.179, 1.379, 21.91], [4.678, 6.626, 21.917], [3.006, 0.053, 20.003], [9.926, 0.261, 22.209], [4.776, 3.91, 19.65], [6.427, 6.945, 23.735], [9.928, 6.947, 23.735], [4.684, 9.35, 21.724], [4.676, 4.098, 21.728], [2.928, 0.261, 22.209], [6.436, 8.839, 15.623], [6.425, 2.748, 19.994], [1.177, 1.374, 21.926], [4.638, 9.008, 19.572], [4.68, 8.095, 23.308], [10.015, 0.027, 19.826], [2.929, 9.388, 23.677], [8.178, 2.845, 23.305], [6.314, 1.283, 18.535], [10.092, 2.783, 16.371], [8.178, 4.103, 21.723], [6.433, 1.694, 23.733], [8.178, 8.096, 23.31], [9.927, 4.139, 23.68], [6.431, 0.258, 22.208], [2.936, 4.981, 19.925], [10.322, 0.202, 16.701], [9.913, 6.54, 18.512], [8.257, 9.208, 19.564], [1.023, 5.186, 18.146], [1.178, 2.847, 23.313], [8.011, 0.079, 18.036], [2.929, 5.509, 22.213], [9.923, 9.388, 23.681], [2.853, 7.914, 19.85], [4.354, 2.186, 18.667], [9.948, 7.996, 19.896], [6.769, 7.271, 14.837], [2.026, 10.075, 17.797], [0.285, 8.837, 15.059], [4.895, 5.023, 18.008], [4.777, 3.517, 15.738], [9.774, 2.807, 19.67], [5.48, 1.029, 15.627], [3.529, 9.37, 15.371], [5.166, 9.867, 13.039], [6.2, 6.173, 16.132], [2.21, 5.515, 14.775], [5.086, 9.815, 16.127], [6.132, 1.733, 13.07], [3.599, 9.264, 13.585], [8.627, 9.317, 16.142], [4.744, 5.164, 16.216], [2.9, 1.103, 18.338], [1.084, 1.573, 14.448]]}, "structure_after_r2SCAN": {"cell_angstrom": [10.5, 10.5, 29.0], "elements": "O O O O O O O O O O Si O O Si O Si O Si Si Si O O Si O Si Si O O O O O O O O O Si Si Si Si O O O O Si Si Si Si O O O O O O Si O Si Si Si O Si Si O O O Si O O O O O O O O O Hf O O Hf O O O O Hf Hf O Hf Hf O O O O O O O Hf Hf Hf O O O Hf O O O O Hf O O O O O Hf Hf O O O O Hf O O O Hf Hf O O Hf Hf O O O Hf O Hf O O Hf Hf O Hf O Hf O O O O Al O O O O O O O O O Al Al Ca Al Ca Al Al O", "tags": "1111110101100110011011001100011111101000000011001010110101000101010000002122121222221111211211111221122111122212122222112121221122222111112122111111111111111111111", "positions_angstrom": [[3.389, 7.745, 12.696], [5.902, 6.936, 13.181], [10.184, 2.533, 11.146], [1.171, 0.512, 10.31], [9.552, 4.99, 11.463], [0.837, 6.394, 14.255], [4.453, 9.65, 7.025], [7.894, 2.952, 12.451], [8.537, 1.467, 6.576], [8.459, 7.257, 10.591], [4.429, 6.505, 12.626], [7.376, 3.233, 5.264], [0.946, 4.693, 7.265], [2.396, 1.527, 13.117], [6.07, 0.271, 10.94], [6.876, 3.673, 9.187], [5.668, 2.308, 6.788], [4.314, 2.146, 15.281], [1.116, 2.136, 10.542], [7.638, 4.477, 6.304], [7.412, 4.817, 10.158], [6.968, 2.131, 9.643], [7.037, 1.801, 6.049], [3.736, 7.984, 9.084], [0.55, 3.13, 14.844], [10.346, 10.263, 9.768], [4.227, 7.091, 6.677], [0.634, 2.072, 6.857], [2.06, 8.692, 7.159], [9.287, 9.87, 10.892], [2.206, 2.345, 11.746], [4.502, 6.104, 11.013], [10.153, 3.62, 13.6], [10.108, 7.969, 12.472], [8.741, 7.395, 14.582], [10.15, 5.696, 7.289], [8.885, 8.463, 11.574], [1.544, 3.213, 7.595], [5.978, 0.838, 9.436], [6.539, 0.26, 5.672], [0.088, 8.867, 8.991], [5.784, 6.479, 8.654], [7.687, 3.846, 7.803], [4.573, 2.698, 7.914], [6.11, 9.334, 11.766], [4.913, 7.15, 9.856], [0.469, 8.68, 7.409], [9.09, 5.178, 6.164], [5.759, 8.298, 10.618], [5.279, 3.87, 8.829], [8.342, 5.493, 17.786], [10.352, 9.984, 6.633], [2.385, 10.421, 13.098], [9.356, 3.508, 12.193], [9.738, 0.863, 8.764], [10.298, 7.571, 14.038], [5.798, 6.813, 7.047], [8.78, 5.705, 10.239], [4.536, 1.378, 8.87], [9.944, 0.983, 7.163], [3.575, 8.362, 7.495], [7.568, 8.992, 12.405], [6.461, 5.6, 6.218], [3.786, 5.351, 13.55], [6.073, 9.755, 6.888], [3.847, 2.036, 13.682], [9.519, 5.755, 8.782], [6.605, 8.215, 6.736], [3.15, 3.108, 7.254], [6.627, 10.364, 8.304], [1.504, 2.949, 9.182], [10.481, 7.232, 6.892], [4.812, 1.568, 21.548], [1.241, 7.826, 17.64], [1.31, 8.29, 22.937], [1.307, 9.544, 21.354], [6.546, 0.205, 19.743], [6.559, 5.705, 21.837], [5.114, 10.342, 17.578], [1.312, 6.818, 21.55], [6.558, 4.33, 23.307], [8.306, 9.546, 21.354], [10.06, 5.707, 21.837], [4.812, 3.038, 22.939], [3.121, 1.52, 16.171], [1.15, 4.028, 19.253], [9.809, 1.661, 17.758], [10.026, 5.462, 19.749], [8.309, 6.821, 21.547], [8.437, 7.992, 17.57], [1.651, 2.328, 18.402], [1.313, 4.292, 21.357], [4.72, 7.684, 17.786], [6.621, 8.203, 19.357], [2.894, 6.64, 17.943], [1.354, 9.315, 19.18], [1.629, 10.334, 15.558], [3.062, 1.89, 23.365], [3.059, 4.331, 23.316], [7.995, 2.685, 17.671], [8.217, 4.082, 19.21], [10.055, 1.892, 23.364], [3.062, 7.142, 23.365], [6.517, 5.488, 19.666], [3.286, 6.131, 15.975], [6.616, 6.72, 17.9], [1.891, 3.963, 14.963], [6.559, 9.582, 23.313], [8.31, 1.573, 21.539], [4.81, 6.82, 21.546], [3.152, 0.227, 19.674], [10.057, 0.456, 21.838], [4.9, 4.067, 19.294], [6.558, 7.139, 23.364], [10.06, 7.141, 23.363], [4.816, 9.545, 21.352], [4.807, 4.293, 21.356], [3.059, 0.456, 21.837], [6.558, 8.914, 15.359], [6.549, 2.924, 19.634], [1.309, 1.568, 21.554], [4.762, 9.163, 19.232], [4.811, 8.29, 22.937], [10.128, 0.207, 19.487], [3.06, 9.583, 23.306], [8.31, 3.04, 22.933], [6.436, 1.45, 18.193], [10.268, 2.895, 16.206], [8.31, 4.298, 21.351], [6.564, 1.889, 23.362], [8.309, 8.29, 22.938], [10.058, 4.333, 23.309], [6.562, 0.453, 21.837], [3.059, 5.155, 19.566], [10.44, 0.289, 16.448], [10.037, 6.701, 18.135], [8.356, 9.347, 19.209], [1.148, 5.343, 17.77], [1.31, 3.041, 22.942], [8.113, 0.209, 17.693], [3.061, 5.703, 21.842], [10.055, 9.583, 23.31], [2.976, 8.074, 19.52], [4.475, 2.336, 18.338], [10.066, 8.161, 19.528], [6.914, 7.362, 14.558], [2.16, 10.215, 17.527], [0.396, 8.895, 14.8], [5.028, 5.162, 17.66], [4.929, 3.586, 15.482], [9.905, 2.987, 19.363], [5.602, 1.103, 15.33], [3.61, 9.406, 15.202], [5.192, 9.838, 12.974], [6.324, 6.256, 15.81], [2.33, 5.573, 14.56], [5.204, 9.889, 15.844], [6.209, 1.773, 12.949], [3.619, 9.244, 13.439], [8.742, 9.456, 15.815], [4.86, 5.265, 15.862], [3.025, 1.25, 18.047], [1.184, 1.64, 14.266]]}, "run_times": ["melt and quench of 2 cells with the learned potential PET-MAD, 64 runs (163 atoms): 1,989 to 5,285 s each on 4 vCPUs (AMD EPYC, Intel Xeon).", "r²SCAN relaxation, 127 runs (163 atoms): 100 to 832 s each on 16 vCPUs (AMD EPYC, Intel Xeon).", "HSE06 single point, 4 runs (163 atoms): 403 to 799 s each on 16 vCPUs (AMD EPYC, Intel Xeon)."]}